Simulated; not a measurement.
{"property": "migration barrier of a dopant or an impurity", "host": "SiO2", "host_structure": "α-quartz", "guest": "Ge", "defect": "interstitial Ge", "charge": 0, "unpaired_electrons": 0, "choice_of_charge": "A rough first look in r²SCAN tried the charges +4, +2 and 0. This one was taken as the lowest of those over part of the gap. It needn't be the stable one at a given Fermi level.", "definition": "The highest point of the lowest path that was found on which the guest can travel without end in at least one direction, counted from the defect's lowest form (a form is a relaxed local minimum), at a fixed charge and spin. As for diffusion in equilibrium, the path needn't pass through that form, though a guest that starts there has to get out of it first. The guest may take a host atom's site while that atom stays beside it (within 3.3 Å for the lowest form, unless the path has a lower one, and about 4.7 Å on the way, or 0.3 Å more in the larger cell). It leaves out the energy to form the defect, and any trapping at others.", "method": "Plane-wave PAW DFT in our DFT code, on the host's r²SCAN lattice, with the supercell fixed and all atoms free. Forms were relaxed from many starts and joined by climbing-image elastic bands, in r²SCAN at 420 eV, in 72 sites with one mean-value k-point. The search then went on from its low forms and hops in 243 sites with the Γ point. In all it took 210 relaxations and 179 bands in r²SCAN. r²SCAN's barrier is from single points on the deciding structures, at 520 eV with one mean-value k-point. HSE06's adds to each of those the change from r²SCAN to HSE06 in the 72-site cell, where both relaxed the forms and the bands. HSE06 had no search of its own. The barrier has no spin polarisation. Single points at 420 eV, with the searches' k-points, then tested the lowest form and the highest saddle against r²SCAN's triplet and, if that lay under 2.5 eV above, against a start with opposite spins. Warnings about magnetism can come from those. There is no zero-point, thermal, spin–orbit or added dispersion term.", "known_errors": "Against measured barriers of interstitials, r²SCAN missed 13 in covalent semiconductors, mostly silicon, by 0.11 eV on average (at worst 0.75 too low); 5 of H, Li and He in TiO₂, SnO₂ and In₂O₃ by 0.42 eV on average (at worst 1.15 too low); and 10 loosely measured ones, most in nitrides, by 0.43 eV on average (at worst 1.15 too low). HSE06 did about as well. None was of a halogen or in HfO₂, ZrO₂ or Al₂O₃, and a measured barrier can include trapping or be along a harder direction. The search can miss a lower form or path. A second one, with other random starts and twice the effort, moved 3 of 97 barriers by over 0.1 eV. VASP, on the same structures, came within 0.02 eV of 18 r²SCAN barriers of closed-shell defects in hosts with a gap, on average, and 0.11 at worst.", "doubts": ["Some of these results are doubtful; see the notes after them."], "migration_barrier_eV": {"r2SCAN": 1.06, "HSE06": null}, "r2SCAN_barrier_is_for_travel": "along [0 0 1]", "why_null": {"HSE06": "In the smaller cell the highest point of its hop was an end that had to be held in place, so HSE06's change wasn't taken at a saddle."}, "directions": {"about": "These are r²SCAN's as relaxed, and those by extent count from form A. Directions and planes are in the conventional cell, and stand for their equivalents, which together may span more dimensions than one path does. All but the lowest had a lighter search, and so are upper bounds.", "r2SCAN_barriers_by_extent_of_travel_eV": {"along [0 0 1]": 1.06, "in all three dimensions": 1.29}}, "path": {"about": "Structures and energies here are r²SCAN's as relaxed, before the final single points, and energies count from form A. A letter stands for all of a form's copies by symmetry, and a hop may be taken either way. Up to five of the lowest forms are listed, with those on the path. Other atoms than those named may lie well off their sites.", "forms": {"A": {"r2SCAN_energy_eV": 0.0, "is": "Ge between the sites. Nearest to the guest are 1 O at 1.83 Å."}, "B": {"r2SCAN_energy_eV": 0.15, "is": "Ge between the sites. Nearest to the guest are 1 O at 1.82 Å."}, "C": {"r2SCAN_energy_eV": 0.23, "is": "Ge between the sites. Nearest to the guest are 1 O at 1.84 Å."}, "D": {"r2SCAN_energy_eV": 0.26, "is": "Ge between the sites. Nearest to the guest are 1 O at 1.78 Å."}, "E": {"r2SCAN_energy_eV": 0.33, "is": "Ge between the sites, with a displaced O atom 2.9 Å from it. Nearest to the guest are 1 O at 1.78 Å."}}, "hops": [{"hop": 1, "between": ["A", "A"], "largest_moves": "Ge by 2.5 Å, O by 1.0 Å and O by 1.0 Å", "r2SCAN_energies_along_it_eV": [0.0, 0.04, 0.26, 0.61, 0.89, 0.72, 0.33, 0.06, 0.0]}, {"hop": 2, "between": ["A", "A"], "largest_moves": "Ge by 2.9 Å, O by 1.3 Å and O by 1.3 Å", "r2SCAN_energies_along_it_eV": [0.0, 0.03, 0.15, 0.45, 0.93, 1.06, 0.96, 0.45, 0.13, 0.05, 0.0], "is_the_highest": true}], "a_sequence_of_hops_that_repeats": [1, 2], "at_the_highest_saddle": "Nearest to the guest are 2 O at 2.27 to 2.28 Å, 2 O at 2.48 to 2.49 Å and 2 Si at 2.63 Å."}, "r2SCAN_as_relaxed_by_sites_in_the_supercell_eV": {"72": 0.68, "243": 1.06}, "structures": {"about": "The cells are the host's r²SCAN ones. The atoms are those within 4.5 Å of the guest, in Å from it, as r²SCAN relaxed them. The saddle needn't lie beside the lowest form.", "space_group": "P3_221 (154)", "conventional_cell_ang": [[4.921, 0.0, 0.0], [-2.46, 4.262, 0.0], [0.0, 0.0, 5.416]], "supercell_ang": [[-7.381, 12.785, 0.0], [-7.381, -12.785, 0.0], [0.0, 8.523, 16.249]], "lowest_form": ["Ge 0.00 0.00 0.00", "O -1.58 -0.65 -0.66", "Si -0.10 -2.24 0.67", "Si -2.26 0.30 -1.75", "O 2.40 1.43 -0.71", "O -0.81 0.82 2.69", "O 1.18 2.18 1.58", "O 2.11 -0.85 -2.00", "O -1.12 0.88 -2.76", "Si -0.35 2.27 2.10", "O -1.37 2.69 0.92", "O -0.30 -3.15 -0.66", "O -1.36 -2.51 1.65", "O 1.24 -2.74 1.41", "Si 2.21 2.59 0.39", "Si 3.19 0.18 -1.36", "O -2.98 1.52 -0.97", "Si -2.87 2.50 0.32", "O -0.28 3.29 -2.09", "O 2.21 -0.96 3.19", "Si -0.43 2.23 -3.30", "O 3.99 -0.55 -0.17", "Si -2.82 -2.12 2.18", "Si 2.38 -2.41 2.47", "O -3.26 -0.67 -2.56", "O -3.78 -1.62 0.98", "O 1.65 3.90 -0.35", "Si -1.75 0.21 3.88", "Si 2.04 -1.96 -3.20", "O -2.71 -0.92 3.27", "Si 0.68 -4.14 -1.47", "O 1.02 1.89 -3.92"], "highest_saddle": ["Ge 0.00 0.00 0.00", "O 1.88 -1.02 -0.76", "O 1.88 1.02 0.77", "O -2.07 0.54 -1.25", "O -2.07 -0.53 1.26", "Si -0.99 1.78 -1.66", "Si -0.99 -1.78 1.67", "Si 2.90 0.00 0.00", "Si -2.97 0.00 0.00", "O 0.42 1.65 -2.51", "O 0.42 -1.64 2.51", "O -0.99 -3.05 0.63", "O -0.99 3.05 -0.62", "Si 1.57 -2.26 -1.80", "Si 1.57 2.26 1.81", "O 0.42 -1.71 -2.79", "O 0.42 1.72 2.80", "O 1.06 -3.54 -1.00", "O 1.06 3.54 1.00", "O -2.05 -2.41 -2.31", "O -2.04 2.42 2.32", "O 3.76 0.70 -1.13", "O 3.76 -0.70 1.13", "O -3.80 -1.23 -0.61", "O -3.80 1.23 0.62", "Si -1.01 -2.00 -3.49", "Si -1.01 2.00 3.50", "Si 0.01 -4.18 0.06", "Si 0.01 4.18 -0.05", "O -1.92 2.41 -2.90", "O -1.92 -2.40 2.91", "Si 1.43 2.24 -3.61", "Si 1.43 -2.23 3.61"]}, "notes_on_the_results": {"doubts": ["r²SCAN's barrier changed by +0.38 eV from the smaller supercell to the larger, so it may not be converged in the cell's size.", "The lowest form's or the saddle's largest moves, in the smaller cell and then in HSE06, add up to over 0.8 Å, so HSE06's value is less sure."]}, "warnings_in_any_run_including_those_set_aside": {"cutoff_below_recommended": "The cutoff of 420 eV is below the recommended 500 eV.", "barrier_in_doubt": "The path is highest at an end point, so it has no barrier, to the accuracy of force_tolerance.", "neb_end_point": "The first end point is at least 0.074 eV higher than another geometry on the same side of the energy maximum, so the barrier from this end point is underestimated.", "lost_moment": "An atom or the cell lost its initial magnetic moment."}, "run_times": ["a first look at one charge, with several r²SCAN relaxations side by side, in our DFT code (73 atoms): 185 s on 16 vCPUs (AMD EPYC).", "a stretch of the search, which is many r²SCAN relaxations and elastic bands, in our DFT code, 8 runs (73 to 244 atoms): 2,238 to 8,015 s each on 16 vCPUs (AMD EPYC).", "r²SCAN single point, in our DFT code, 2 runs (73 atoms): 12 to 14 s each on 16 vCPUs (AMD EPYC).", "r²SCAN single point, at the higher cutoff and on the finer mesh, in our DFT code, 7 runs (244 atoms): 45 to 54 s each on 16 vCPUs (AMD EPYC).", "relaxations in r²SCAN and then in HSE06, in our DFT code, 2 runs (73 atoms): 59 to 67 s each on 16 vCPUs (AMD EPYC).", "elastic bands in r²SCAN and then in HSE06, with their ends' relaxations, in our DFT code, 5 runs (73 atoms): 369 to 782 s each on 16 vCPUs (AMD EPYC).", "HSE06 single point, in our DFT code (73 atoms): 35 s on 16 vCPUs (AMD EPYC).", "r²SCAN single points that test a closed shell against spin-polarised states, in our DFT code (244 atoms): 210 s on 16 vCPUs (AMD EPYC).", "r²SCAN and HSE06 single points that test a closed shell against spin-polarised states, in our DFT code, 2 runs (73 atoms): 194 to 273 s each on 16 vCPUs (AMD EPYC)."]}